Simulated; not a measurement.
{"formula": "Sc3PdSi2", "space_group": "Pnma", "property": "plasma frequency and Fermi velocity", "method": {"name": "r²SCAN", "program": "The DFT code and BoltzTraP2 26.3.1", "known_error": "In our tests on 28 metals, its plasma frequencies missed the measured ones by 13% in the median and were mostly too high, most of all in the magnets Fe and FeSn, at 1.7 and 2.6 times the measured."}, "notes": ["BoltzTraP2 interpolated the bands from 236 irreducible k-points. The sums over the Fermi surface are at 300 K, without spin–orbit coupling. The plasma frequency is Drude's, unscreened. All electrons are taken to have one mean free path λ, which isn't calculated. Correlations that make electrons heavier are left out.", "These are the figures of the magnetic order that is given, and can change much with that order."], "caution": "The crystal's structure or ground state is in some doubt; see the notes after the results.", "values": {"plasma_frequency_eV": 1.68, "rms_fermi_velocity_1e5_m_per_s": 2.07, "resistivity_times_mean_free_path_1e-16_ohm_m2": 38.9, "lowest_plasma_frequency_eV": 1.32, "highest_plasma_frequency_eV": 2.22, "resistivity_times_mean_free_path_along_best_axis_1e-16_ohm_m2": 23.6, "resistivity_times_mean_free_path_along_worst_axis_1e-16_ohm_m2": 57.6, "spin_polarisation_of_current_percent": -17}, "structure": {"cell": {"a": 10.835, "b": 4.099, "c": 10.257}, "sites": [["Sc", "4c", 0.0501, 0.25, 0.1237], ["Sc", "4c", 0.2175, 0.25, 0.8081], ["Sc", "4c", 0.3695, 0.25, 0.0687], ["Pd", "4c", 0.1245, 0.25, 0.3758], ["Si", "4c", 0.314, 0.25, 0.5108], ["Si", "4c", 0.4919, 0.25, 0.8121]], "relaxed_in": "r²SCAN", "starting_structure": "a calculated one from the Alexandria database"}, "ground_state": {"method": "r²SCAN", "program": "dft", "energy_above_hull_meV_per_atom": 66, "magnetic_order": "ferromagnetic", "kind_of_order_is_decided_in_this_method": false}, "notes_on_the_results": {"notes": ["The plasma frequency is 2.22 eV along b, 1.34 along c and 1.32 along a, with a root mean square of 1.68.", "The resistivity times λ is 23.6 × 10⁻¹⁶ Ω m² along b, 57.4 along c and 57.6 along a, with a harmonic mean of 38.9.", "The mean plasma frequency is 1.09 eV for the majority spin and 1.28 eV for the minority spin, which add in squares. In these sums the two spins have 0.16 and 0.32 states per eV and atom, with root-mean-square velocities of 2.30 and 1.95 × 10⁵ m/s. With one relaxation time, the current's spin polarisation is 17%, in favour of the minority spin.", "The remaining notes are on the crystal's structure and ground state.", "The magnetic order is undecided, since the lowest states are too close to rank with confidence. DFT often gives a metal weak moments that the real one lacks, so this one's may not be real."]}, "run_times": {"this_property": ["r²SCAN single point with band energies, 5 runs (24 atoms, 216 k-points, spin-polarised): from 1.8 min (bands at 46 k-points) to 3.1 min (bands at 236 k-points) on 16 vCPUs (Intel Xeon), summing to 13 min.", "BoltzTraP2, band interpolation and Boltzmann transport, 3 runs (24 atoms): from 5 s (31 bands, 46 irreducible k-points) to 7 s (31 bands, 236 irreducible k-points) on 4 vCPUs (Intel Xeon), summing to 17 s.", "Together these used 3.6 vCPU-hours."]}}